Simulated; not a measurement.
{"formula": "NdP3O9", "space_group": "C222_1", "property": "lattice thermal conductivity", "of": {"temperature_K": 600}, "method": {"name": "the phonons' Boltzmann equation with three-phonon, four-phonon and isotope scattering, and wave-like tunnelling between branches, on forces from r²SCAN", "program": "Our DFT code, phono3py 4.13 and FourPhonon 1.3, with our own scripts for the force constants", "known_error": "In our tests near 300 K, some in PBEsol, crystals that were too anharmonic for this method or had imaginary modes came out at 0.3 to 4 times the measured value."}, "notes": ["An element's sites are numbered in the order in which the structure lists them.", "Wavevectors q are in the reciprocal axes of the conventional cell. After ≡ comes the shortest equivalent one.", "Our tests of these vibrations against measurement had no crystal with a partly filled 4f shell in the core.", "The remaining notes are on the crystal's structure and ground state.", "Nd is calculated as trivalent, with its 4f electrons held in the core, so their moment and levels are left out. Its PAW file is pslibrary's, regenerated with an added f projector that was set by agreement with VASP.", "The gap in r²SCAN is usually too narrow, but the 4f levels that are left out, above all Pr's and Tb's, can really lie inside a wide gap, and make the real one narrower still."], "caution": "Some of these results are doubtful; see the notes after them.", "values": {"conductivity_W_per_m_K": null}, "structure": {"cell": {"a": 8.556, "b": 11.214, "c": 7.319}, "sites": [["Nd", "4a", 0.1235, 0, 0], ["P", "4a", 0.7485, 0, 0], ["P", "8c", 0.01, 0.3254, 0.4535], ["O", "4b", 0, 0.3763, 0.25], ["O", "8c", 0.0202, 0.1957, 0.0404], ["O", "8c", 0.1384, 0.3911, 0.9564], ["O", "8c", 0.1531, 0.02, 0.6677], ["O", "8c", 0.1546, 0.3732, 0.5374]], "relaxed_in": "r²SCAN", "starting_structure": "a measured one from the Crystallography Open Database"}, "ground_state": {"method": "r²SCAN", "program": "our DFT code", "energy_above_hull_meV_per_atom": 0, "magnetic_order_without_4f_moments": "none"}, "notes_on_the_results": {"notes": ["The conductivity isn't settled, since the calculation gives its phonons a mean width of 18.6% of their frequencies, counting none as over 100%, which is too wide for the method, whose limit is 8%. That width may be the method's error, since the crystal has stiff bonds, with phonons up to 1367 cm⁻¹, and where such bonds swing, as in a molecular ion, this method can overstate four-phonon scattering. Without four-phonon scattering, whose calculated rates are unsure once they are so high, the mean width would be 4.9%. The fitted force constants give no imaginary phonon.", "The solution itself came to 0.92 W/(m K), as a mean over directions. That and the figures below may be far off, and count as no values. In our tests, crystals that were too anharmonic mostly came out at 0.4 to 0.9 times their measured conductivities, but CuI at 4 times. The force constants were fitted to the forces in 70 randomly displaced supercells, with Born charges found by perturbation theory in our DFT code with r²SCAN.", "By direction, the solution came to 0.92 W/(m K) along a, 0.97 along b and 0.86 along c.", "The heat capacity is 2.59 MJ/(m³ K). In displacements as large as classical thermal motion's, the cubic forces are 19% of the harmonic ones. The strongest bonds set that figure, which says little of a loosely held atom. Over all the modes, most of which carry little heat, the phonons' widths are on average 18.6% of their frequencies, and would be 4.9% without four-phonon scattering. Four-phonon collisions make 52% of the scattering of those that carry the heat.", "Half of the heat is carried by phonons below 157 cm⁻¹, and nine tenths below 1064, in a spectrum that reaches 1367 and whose widest gap runs from 804 to 941. Half is carried by free paths of over 0.33 nm, in modes that hold 7.9% of the heat capacity. Half is carried by phonons that are faster than 1.5 km/s, and half by those that live longer than 0.27 ps. These medians follow whichever modes still carry the heat, so more scattering can raise them.", "By frequency, in steps of 200 cm⁻¹ from zero, the shares of the heat are 53, 13, 13, 8, 2 and 7%, with 5% above 1200. By branch, counted from the lowest at each wavevector, the first 6 carry 14, 7, 2, 2, 3 and 6%, and the other 72 together 67%.", "These are the 8 modes with the largest shares of the heat on this mesh of 210 wavevectors, each with its number of equivalent wavevectors, its frequency, speed and lifetime, and their joint share: branch 1 at q = (0, 1/3, 1/7), ×4, 35 cm⁻¹, 3.1 km/s, 1.3 ps, 3.1%; branch 1 at q = (0, 1/3, 0), ×2, 18 cm⁻¹, 1.6 km/s, 5.6 ps, 2.5%; branch 2 at q = (0, 0, 1/7), ×2, 16 cm⁻¹, 2.2 km/s, 5.5 ps, 2.3%; branch 1 at q = (0, 2/3, 1/7), ×4, 44 cm⁻¹, 3.0 km/s, 1.3 ps, 1.9%; branch 1 at q = (1/5, 1/3, 1/7), ×8, 38 cm⁻¹, 2.3 km/s, 0.54 ps, 1.1%; branch 8 at q = (1/5, 0, 3/7), ×4, 83 cm⁻¹, 3.0 km/s, 0.82 ps, 1.1%; branch 6 at q = (1/5, 0, 1/7), ×4, 63 cm⁻¹, 3.3 km/s, 0.65 ps, 1.1%; branch 1 at q = (0, 0, 1/7), ×2, 14 cm⁻¹, 2.3 km/s, 2.1 ps, 1.0%. The modes nearest Γ also stand for the longer waves that the mesh misses, so their shares, and those of the lowest frequencies, depend on the mesh. The four-phonon rates are sampled at random, so the lifetime and share of a mode that is scattered mostly that way can be far off.", "It would be 61% higher without four-phonon scattering, the same with one isotope of each element, and the same by relaxation times, which treat every collision as resisting the flow. Tunnelling between modes gives 82% of it, or 0.75 W/(m K), which is left out of the shares of the heat above. In grains of 100 nm, whose walls scatter every phonon, it is 0.91 W/(m K), or 99% as much. That includes 0.75 W/(m K) of tunnelling, which was calculated again with the walls' scattering added to the modes' widths. Of the heat in those grains, tunnelling aside, half is carried below 160 cm⁻¹ and nine tenths below 1067, and the lowest three branches carry 22%. With tunnelling, the conductivity within such a grain is 0.92 W/(m K) along a, 0.96 along b and 0.86 along c. Tunnelling isn't calculated again for the mean values without four-phonon scattering and with one isotope of each element, but is held at 0.75 W/(m K).", "By the fitted force constants, the lowest optical mode at Γ is 42 cm⁻¹, moving the atoms mostly along b, with 47% of its kinetic energy on O (15% on O5 and 13% on O2), 32% on Nd and 21% on P (12% on P2); and the lowest mode of the waves that double the cell, at the zone-boundary point q = (1, 0, 0) ≡ (0, 1, 0), is 35 cm⁻¹, moving the atoms mostly along c, with 44% of its kinetic energy on O (13% on O5 and 11% on O2), 28% on Nd and 28% on P (22% on P2). Under 40 cm⁻¹ the fit can be off by tens of cm⁻¹, and can hide a weak instability. A mode can be low because its atoms are heavy, so these shares needn't show which atom is held most loosely.", "At 600 K its phonons are strongly damped. Heat then also shifts their frequencies, which is left out, and can change the value by a third or more. The widths and the four-phonon share may be too high, and the conductivity too low, since the crystal has stiff bonds, with phonons up to 1367 cm⁻¹, and where such bonds swing, as in a molecular ion, this method can overstate four-phonon scattering. The 4f levels of Nd, which scatter phonons and hold heat in a real crystal, are left out.", "A separate calculation of its harmonic spectrum, by frozen waves, found no imaginary mode at its own wavevectors.", "The remaining notes are on the crystal's structure and ground state.", "Learned potentials relaxed some other structures of this formula and put them higher, and DFT didn't calculate them, so one may still be lower."]}, "run_times": {"this_property": ["Drawing of randomly displaced supercells: 3 s on 4 vCPUs (Intel Xeon).", "Our DFT code, r²SCAN single point, 74 runs: from 8 s (78 atoms, 4 k-points) to 46 s (130 atoms, 2×2×2 k-mesh) on 16 vCPUs (AMD EPYC), summing to 21 min.", "Our DFT code, r²SCAN DFPT permittivity and Born charges with their ground state (26 atoms, 32 k-points): 2.1 min on 16 vCPUs (AMD EPYC).", "phono3py and FourPhonon, phonon Boltzmann transport with three-phonon scattering and randomly sampled four-phonon processes, after a fit of force constants to given forces (26 atoms, 210 three-phonon q-points): 7.2 min on 16 vCPUs (AMD EPYC).", "Together these used 8.1 vCPU-hours."]}}